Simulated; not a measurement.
{"formula": "C10H11N3O4", "space_group": "P-1", "property": "orbital make-up of the electronic states", "method": {"name": "r²SCAN+rVV10, with Löwdin's projections of the states", "program": "our DFT code", "known_error": "In our tests on 61 crystals, our DFT code and VASP agreed within 0.05 eV on a centre and 1 point on a share nine times in ten, but another choice of orbitals often changes a share by 10 to 60% of itself, and typically moves a centre by 0.1 eV, or by 0.3 for an early metal's d and 0.7 for a metal's p."}, "notes": ["Our DFT code projects the states on free atoms' orbitals, made orthogonal by Löwdin's method, and our own script averages over energy, so counts and shares are approximate.", "A shell's centre is the mean energy of the middle 80% of its filled states, over all its element's atoms, and its marks are the means around their 10% and 90% points. Its count includes its share of the bonds, so a formally empty shell has one too.", "Energies are from the valence-band top, and states are counted down to −12 eV. A shell may have gaps between its marks, so its centre is a mean and needn't be a level. Weight in a distant band can pull a mark far out, and the centre too.", "The shares of the highest filled and the lowest empty state are means over any states that are degenerate with them. Those within 0.3 eV can differ, since a flatter band nearby can outweigh that state.", "The rest of the states lies in shells that aren't named, such as most elements' outer s, or in no orbital, as between the atoms.", "The remaining notes are on the crystal's structure and ground state.", "In a crystal of molecules, the gap in r²SCAN+rVV10 was typically 35 to 45% narrower than by G₀W₀ in our tests."], "caution": "Some of these results are doubtful; see the notes after them.", "values": {"filled_shells": {"C 2p": {"electrons_per_atom": 2.6, "centre_eV": -5.13, "lower_mark_eV": -9.3, "upper_mark_eV": -1.5}, "H 1s": {"electrons_per_atom": 0.6, "centre_eV": -5.99, "lower_mark_eV": -10.3, "upper_mark_eV": -2.7}, "O 2p": {"electrons_per_atom": 4.7, "centre_eV": -3.29, "lower_mark_eV": -7.3, "upper_mark_eV": -0.6}, "N 2p": {"electrons_per_atom": 3.5, "centre_eV": -5.53, "lower_mark_eV": -10.8, "upper_mark_eV": -0.6}}, "shares_within_0.3_eV_of_the_valence_band_top_percent": {"N 2p": 55, "O 2p": 33, "C 2p": 10, "H 1s": 1, "the rest": 2}, "shares_within_0.3_eV_of_the_conduction_band_bottom_percent": {"C 2p": 62, "N 2p": 25, "O 2p": 9, "H 1s": 1, "the rest": 4}, "shares_of_the_highest_filled_state_percent": {"N 2p": 61, "O 2p": 26, "C 2p": 10, "H 1s": 1, "the rest": 2}, "shares_of_the_lowest_empty_state_percent": {"C 2p": 62, "N 2p": 26, "O 2p": 9, "the rest": 3}}, "structure": {"cell": {"a": 4.796, "b": 8.549, "c": 12.202, "alpha": 86.45, "beta": 82.05, "gamma": 82.39}, "sites": [["C", "2i", 0.0542, 0.4734, 0.2525], ["C", "2i", 0.0557, 0.665, 0.5631], ["C", "2i", 0.066, 0.4313, 0.8415], ["C", "2i", 0.1221, 0.0064, 0.1451], ["C", "2i", 0.1317, 0.8936, 0.8343], ["C", "2i", 0.1668, 0.5465, 0.6481], ["C", "2i", 0.1981, 0.8957, 0.2269], ["C", "2i", 0.2054, 0.023, 0.6553], ["C", "2i", 0.2379, 0.7778, 0.9198], ["C", "2i", 0.2999, 0.9096, 0.7326], ["H", "2i", 0.1492, 0.358, 0.2219], ["H", "2i", 0.1708, 0.2748, 0.0149], ["H", "2i", 0.1442, 0.7518, 0.4153], ["H", "2i", 0.2314, 0.5276, 0.2748], ["H", "2i", 0.2469, 0.4354, 0.6084], ["H", "2i", 0.2583, 0.013, 0.0669], ["H", "2i", 0.342, 0.6063, 0.0835], ["H", "2i", 0.3266, 0.0402, 0.5745], ["H", "2i", 0.3546, 0.5891, 0.6717], ["H", "2i", 0.3926, 0.8146, 0.2139], ["H", "2i", 0.5, 0.8357, 0.7126], ["O", "2i", 0.1657, 0.2461, 0.4201], ["O", "2i", 0.2266, 0.6649, 0.4685], ["O", "2i", 0.3221, 0.4006, 0.8485], ["O", "2i", 0.4946, 0.7438, 0.926], ["N", "2i", 0.0377, 0.8811, 0.3247], ["N", "2i", 0.041, 0.7163, 0.9927], ["N", "2i", 0.1296, 0.6176, 0.0776]], "relaxed_in": "r²SCAN+rVV10", "starting_structure": "a measured one from the Crystallography Open Database"}, "ground_state": {"method": "r²SCAN+rVV10", "program": "our DFT code", "energy_above_hull_meV_per_atom": 210, "magnetic_order": "none"}, "notes_on_the_results": {"notes": ["What a shell has below the lowest energy that is counted, as in the 2s bands of N, O and F, is left out, so its count can be short. That limit may run through a band here, so the marks and centres of H 1s and N 2p may depend on it.", "The remaining notes are on the crystal's structure and ground state.", "Its volume ends 6% smaller than in the measured structure from which it began. The calculation leaves out thermal and zero-point expansion."]}, "run_times": {"this_property": ["Our DFT code, r²SCAN+rVV10 single point with density of states (56 atoms, 54 k-points, 420-point k-mesh for the density of states): 1.8 min on 16 vCPUs (AMD EPYC)."]}}